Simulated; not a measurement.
{"formula": "Ca3RhZn3", "space_group": "C2/m", "property": "electric field gradients and quadrupole couplings", "method": {"name": "r²SCAN", "program": "dft", "known_error": "In our tests on 74 crystals, 83 quadrupole couplings of various elements lay typically 10% from the measured ones, and within 25% four times in five, though small ones can be far off."}, "notes": ["The gradients are for atoms at rest. Vzz is the tensor's principal value of largest size. A coupling is the size of eQVzz/h, for the isotope's tabulated quadrupole moment Q (Stone, IAEA, INDC(NDS)-0833, 2021). A site's number counts its element's sites in the structure's order."], "caution": "Some of these results are doubtful; see the notes after them.", "values": {"sites": {"Ca1": {"Vzz_1e21_V_per_m2": 2.42, "asymmetry": 0.69, "isotope": "43Ca", "quadrupole_coupling_size_MHz": 2.39, "highest_NQR_line_MHz": 0.486}, "Ca2": {"Vzz_1e21_V_per_m2": 0.71, "asymmetry": 0.73, "isotope": "43Ca", "quadrupole_coupling_size_MHz": 0.696, "highest_NQR_line_MHz": 0.141}, "Ca3": {"Vzz_1e21_V_per_m2": 2.0, "asymmetry": 0.23, "isotope": "43Ca", "quadrupole_coupling_size_MHz": 1.98, "highest_NQR_line_MHz": 0.422}, "Rh": {"Vzz_1e21_V_per_m2": -3.42, "asymmetry": 0.15}, "Zn1": {"Vzz_1e21_V_per_m2": 4.46, "asymmetry": 0.01, "Vzz_axis": "at 71° to its shortest bond (to Rh)", "isotope": "67Zn", "quadrupole_coupling_size_MHz": 13.2, "highest_NQR_line_MHz": 3.95}, "Zn2": {"Vzz_1e21_V_per_m2": -4.3, "asymmetry": 0.77, "Vzz_axis": "at 36° to its shortest bond (to Zn)", "isotope": "67Zn", "quadrupole_coupling_size_MHz": 12.7, "highest_NQR_line_MHz": 3.49}, "Zn3": {"Vzz_1e21_V_per_m2": -8.03, "asymmetry": 0.49, "Vzz_axis": "at 15° to its shortest bond (to Rh)", "isotope": "67Zn", "quadrupole_coupling_size_MHz": 23.7, "highest_NQR_line_MHz": 6.81}}}, "structure": {"cell": {"a": 10.834, "b": 4.156, "c": 15.198, "beta": 106.61}, "sites": [["Ca", "4i", 0.0216, 0, 0.3879], ["Ca", "4i", 0.1123, 0, 0.922], ["Ca", "4i", 0.2515, 0, 0.2435], ["Rh", "4i", 0.2776, 0, 0.6203], ["Zn", "4i", 0.3226, 0, 0.4635], ["Zn", "4i", 0.4047, 0, 0.9223], ["Zn", "4i", 0.4542, 0, 0.7674]], "relaxed_in": "r²SCAN", "starting_structure": "a calculated one from the Alexandria database"}, "ground_state": {"method": "r²SCAN", "program": "dft", "energy_above_hull_meV_per_atom": 27, "magnetic_order": "none"}, "notes_on_the_results": {"notes": ["At Zn2, a coarser mesh of k-points changes the gradient by 7%.", "At Ca1, Ca2, Ca3 and Rh, a coarser mesh of k-points may change the gradient by up to a quarter, or by 0.04 × 10²¹ V/m² where it is small."]}, "run_times": {"this_property": ["r²SCAN single point with electric field gradients, 2 runs (14 atoms): 14 s (288 k-points) and 37 s (720 k-points) on 16 vCPUs (AMD EPYC)."]}}